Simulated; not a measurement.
{"material": "ZrO2 with La on 6.25% of the cation sites and compensating vacancies on 1.56% of the O sites, as a (111) film at 0% biaxial strain", "series": ["Fluorite oxides with 2 La on cation sites and 1 anion vacancy, in a cell of 32 formula units, as a (111) film at 0% strain: the host changes", "ZrO2 with 2 X on cation sites and 1 anion vacancy, in a cell of 32 formula units, as a (111) film at 0% strain: the element X changes", "ZrO2 with 2n La on cation sites and n anion vacancies, in a cell of 32 formula units, as a (111) film at 0% strain: the number n changes", "ZrO2 with 2 La on cation sites and 1 anion vacancy, in a cell of 32 formula units, as a (111) film: the strain changes"], "method": "Plane-wave PAW DFT in our DFT code, with static nuclei, in a neutral periodic cell of 32 formula units, Zr30La2O63. Structures were searched with the learned potential PET-MAD, which also proposed the steps, and relaxed on r²SCAN+rVV10's forces at the k-point (¼, ¼, ¼). Values in r²SCAN, PBEsol and LDA are each relaxed again in that functional, on its own lattice, and HSE06's are single points on the r²SCAN+rVV10 structures. Energies, gaps and charges are taken on four k-points that include Γ, after a search for lower electronic states, which also tries spin in the main method, and in the others if the gap is narrow. A gap is between the last filled and the first empty level there, a defect's included. The smooth cutoff is centred at 570 eV, or 510 eV in HSE06. The film is a bulk cell with no surfaces, whose plane is held at this strain from the same composition's stress-free polar phase (positive is tensile). It can stretch and shear out of that plane. The polar phase's long axis is a, its polar and spacer layers alternate along b, and its polar axis is c. Space groups are those of the pure oxides. Each phase was tested for a plateau by relaxing its atoms further, towards 0.001 eV/Å, and then its cell if they moved, and any fall of over 0.5 meV per formula unit was kept. The cations are in one fixed quasi-random arrangement. Coordinations are Hoppe's effective ones, with their weighted bond lengths. PET-MAD tried each compensating vacancy or guest anion on each site in turn, separately in each stress-free phase. The search for the tetragonal phase leans against forms in which Hf and Zr lose their eighth bond, and of two searches for a sevenfold phase, one that keeps it whole is preferred to one that half collapses. Each rival phase is clamped to the same plane, in the lowest of the orientations that fit it best. The polar phase has the film's named orientation, and is listed again in its own lowest one, which is the fair match for its rivals. Lattices are in the first one's axes. The orientations that are tried follow the pure phase's shape and symmetry, so with dopants or vacancies an untried one can lie lower. The other methods keep the main one's orientations, which needn't be their lowest, as the functionals differ in how far they favour a denser one. A phase that wasn't found may last in an orientation that fits less well. Two cells' levels are lined up by the mean electrostatic potential at their O atoms. There is no vibrational, surface or interface energy.", "known_errors": ["The checks against measurements give mean differences, for r²SCAN+rVV10 unless another method is named. Our marks were set beforehand. A value's is in brackets, and changes between compositions or stresses have to be within 50% of their size, with 80% going the right way.", "The polar phase's lattice constants, against measured ones of HfO2 with Ce, Y or Zr and of ZrO2: 0.6% off on 16 values (mark 1%). This met our marks.", "The HSE06 gap, against a film of Hf0.5Zr0.5O2: 6% too high on 1 value (mark 10%). This met our marks.", "The tetragonal phase's energy over the monoclinic's at 0 K, against the heats of that change in hot HfO2 and ZrO2: 28% too high on 2 values (mark 30%); the change is 98% off. This missed our marks.", "Whether the dopants with which one lab found a high remanent polarisation (Y, La, Sr, Ba, Nd, Sm and Er) favour polar over monoclinic HfO2, at 6.25%, more than those with a low one (Al, Ga, In, Mg, Co and Ni): 42 of 42 pairs go the right way. This met our marks. The order within either group wasn't tested.", "Which way HfO2's phases move with more Y, Sr, Ba, Mg or Ce, against experiment: 5 of 6 go the right way. This met our marks. The wrong one is Mg's.", "Other dopants weren't checked, nor the effects of vacancies or strain.", "VASP's r²SCAN+rVV10 differs by 6% on 23 energies (of 36 meV per formula unit on average).", "In undoped crystals, on 33 energies (of 47 meV per formula unit on average), the differences from the RPA are 6% for r²SCAN+rVV10, 33% for r²SCAN, 13% for PBEsol, 35% for LDA and 50% for HSE06.", "A doped cell's stress-free phases are searched twice, the second time harder. So a lower form may remain.", "Another quasi-random arrangement of the dopants changed 84 energies between phases by 24% on average, and 28 meV per formula unit at most."], "doubts": ["Some of these results are doubtful; see the notes after them."], "energy_over_the_polar_phase_meV_per_formula_unit": {"monoclinic (P2₁/c)": {"r²SCAN+rVV10": 59.4, "r²SCAN": 60.3, "PBEsol": 54.7, "LDA": 59.0, "HSE06": 66.1, "methods_agree_on_the_sign": "yes"}, "antipolar orthorhombic (Pbca)": {"r²SCAN+rVV10": -6.6, "r²SCAN": -2.8, "PBEsol": -4.4, "LDA": -6.5, "HSE06": -0.2, "methods_agree_on_the_sign": "too close to tell"}, "tetragonal (P4₂/nmc)": {"PBEsol": 0.9, "methods_agree_on_the_sign": "no"}, "best-oriented polar": {"r²SCAN+rVV10": 0.0, "r²SCAN": 0.0, "PBEsol": 0.0, "LDA": 0.0, "HSE06": 0.0, "methods_agree_on_the_sign": "too close to tell"}}, "lowest_of_these": {"r²SCAN+rVV10": "antipolar", "r²SCAN": "antipolar", "PBEsol": "antipolar", "LDA": "tetragonal", "HSE06": "antipolar or polar or best-oriented polar (within 2 meV)"}, "changes": {"from": "ZrO2 with La on 6.25% of the cation sites and compensating vacancies on 1.56% of the O sites, stress-free", "the monoclinic (P2₁/c) phase's energy over that of the polar phase in the film's named orientation, in meV per formula unit": {"r²SCAN+rVV10": 69.1, "r²SCAN": 83.9, "PBEsol": 81.2, "LDA": 72.7, "HSE06": 99.7, "methods_agree_on_the_sign": "yes"}, "the antipolar orthorhombic (Pbca) phase's energy over that of the polar phase in the film's named orientation, in meV per formula unit": {"r²SCAN+rVV10": -0.5, "r²SCAN": -0.4, "PBEsol": -0.4, "LDA": -0.4, "HSE06": -0.3, "methods_agree_on_the_sign": "too close to tell"}, "the tetragonal (P4₂/nmc) phase's energy over that of the polar phase in the film's named orientation, in meV per formula unit": {"r²SCAN": 0.4, "methods_agree_on_the_sign": "too close to tell"}, "the polar phase's gap, in eV": {"r²SCAN+rVV10": 0.0, "r²SCAN": 0.0, "PBEsol": -0.01, "LDA": -0.01, "HSE06": 0.0, "methods_agree_on_the_sign": "too close to tell"}, "the polar phase's last filled and first empty levels, in eV": {"HSE06": [0.0, 0.0]}}, "phases": {"polar orthorhombic (Pca2₁)": {"search": "PET-MAD relaxed 17 starts, of which 17 kept this phase, and r²SCAN+rVV10 refined 1.", "r²SCAN+rVV10": {"a_b_c_A": [5.297, 5.088, 5.134], "volume_per_cation_site_A3": 34.59, "by_element": {"La": {"coordination": 6.6, "bond_A": 2.396, "bader_charge_e": 2.14}, "Zr": {"coordination": 6.6, "bond_A": 2.144, "bader_charge_e": 2.68}, "O": {"coordination": 3.3, "bond_A": 2.149, "bader_charge_e": -1.35}}, "mean_anion_shifts_from_fluorite_A": {"tetragonal_along_a": 0.352, "polar_along_c": 0.274, "antipolar_along_c": 0.27}, "mean_stress_in_the_plane_GPa": 0.1, "rms_shift_from_the_pure_phase_A": 0.13}, "r²SCAN": {"a_b_c_A": [5.313, 5.1, 5.149]}, "PBEsol": {"a_b_c_A": [5.281, 5.078, 5.122]}, "LDA": {"a_b_c_A": [5.235, 5.042, 5.082]}, "gap_eV": {"r²SCAN+rVV10": 3.84, "r²SCAN": 3.88, "PBEsol": 3.39, "LDA": 3.37, "HSE06": 4.91}, "lowest_sites_found": [{"what": "anion vacancy", "bonded_sites": ["La", "Zr", "Zr"], "nearest_dopant_A": 2.0}]}, "monoclinic (P2₁/c)": {"search": "PET-MAD relaxed 21 starts, of which 19 kept this phase, and r²SCAN+rVV10 refined 3.", "r²SCAN+rVV10": {"a_b_c_A": [5.112, 5.316, 4.974], "angles_deg": [89.1, 94.0, 89.5], "volume_per_cation_site_A3": 33.71, "by_element": {"La": {"coordination": 6.2, "bond_A": 2.369, "bader_charge_e": 2.12}, "Zr": {"coordination": 6.5, "bond_A": 2.129, "bader_charge_e": 2.67}, "O": {"coordination": 3.3, "bond_A": 2.13, "bader_charge_e": -1.34}}, "mean_stress_in_the_plane_GPa": -7.0}, "r²SCAN": {"a_b_c_A": [5.134, 5.329, 4.984], "angles_deg": [89.2, 93.9, 89.5]}, "PBEsol": {"a_b_c_A": [5.099, 5.308, 4.957], "angles_deg": [89.1, 94.0, 89.5]}, "LDA": {"a_b_c_A": [5.048, 5.271, 4.923], "angles_deg": [89.1, 94.0, 89.6]}, "gap_eV": {"r²SCAN+rVV10": 3.85, "r²SCAN": 3.92, "PBEsol": 3.41, "LDA": 3.36, "HSE06": 4.9}, "last_filled_and_first_empty_levels'_shifts_from_the_polar_phase_eV": {"HSE06": [-0.07, -0.08]}, "lowest_sites_found": [{"what": "anion vacancy", "bonded_sites": ["La", "Zr", "Zr"], "nearest_dopant_A": 2.1}]}, "antipolar orthorhombic (Pbca)": {"search": "PET-MAD relaxed 22 starts, of which 22 kept this phase, and r²SCAN+rVV10 refined 3.", "r²SCAN+rVV10": {"a_b_c_A": [5.291, 5.064, 5.123], "angles_deg": [90.3, 90.2, 90.4], "volume_per_cation_site_A3": 34.31, "by_element": {"La": {"coordination": 6.6, "bond_A": 2.393, "bader_charge_e": 2.14}, "Zr": {"coordination": 6.7, "bond_A": 2.148, "bader_charge_e": 2.68}, "O": {"bond_A": 2.152, "bader_charge_e": -1.35}}, "mean_stress_in_the_plane_GPa": 0.1}, "r²SCAN": {"a_b_c_A": [5.302, 5.078, 5.139], "angles_deg": [90.3, 90.2, 90.4]}, "PBEsol": {"a_b_c_A": [5.276, 5.054, 5.111], "angles_deg": [90.3, 90.1, 90.3]}, "LDA": {"a_b_c_A": [5.235, 5.018, 5.07], "angles_deg": [90.3, 90.1, 90.3]}, "gap_eV": {"r²SCAN+rVV10": 3.97, "r²SCAN": 4.02, "PBEsol": 3.51, "LDA": 3.48, "HSE06": 5.03}, "last_filled_and_first_empty_levels'_shifts_from_the_polar_phase_eV": {"HSE06": [-0.06, 0.07]}, "lowest_sites_found": [{"what": "anion vacancy", "bonded_sites": ["La", "Zr", "Zr"], "nearest_dopant_A": 2.0}]}, "tetragonal (P4₂/nmc)": {"search": "PET-MAD relaxed 19 starts, of which 17 kept this phase, and r²SCAN+rVV10 refined 3.", "r²SCAN+rVV10": {"a_b_c_A": [5.239, 5.128, 5.126], "angles_deg": [89.6, 90.7, 90.2], "volume_per_cation_site_A3": 34.42, "by_element": {"La": {"coordination": 7.2, "bond_A": 2.42, "bader_charge_e": 2.15}, "Zr": {"coordination": 6.5, "bond_A": 2.151, "bader_charge_e": 2.69}, "O": {"coordination": 3.3, "bond_A": 2.159, "bader_charge_e": -1.35}}, "rms_shift_from_the_pure_phase_A": 0.18, "share_of_Hf_and_Zr_with_eight_bonds_of_those_that_vacancies_allow": 0.88}, "r²SCAN": {"a_b_c_A": [5.264, 5.142, 5.137], "angles_deg": [89.6, 90.7, 90.1]}, "PBEsol": {"a_b_c_A": [5.217, 5.116, 5.113], "angles_deg": [89.6, 90.8, 90.3]}, "LDA": {"a_b_c_A": [5.157, 5.074, 5.077], "angles_deg": [89.6, 90.9, 90.6]}, "gap_eV": {"r²SCAN+rVV10": 4.38, "r²SCAN": 4.42, "PBEsol": 3.89, "LDA": 3.87, "HSE06": 5.51}, "last_filled_and_first_empty_levels'_shifts_from_the_polar_phase_eV": {"HSE06": [-0.03, 0.57]}, "lowest_sites_found": [{"what": "anion vacancy", "bonded_sites": ["La", "Zr", "Zr", "Zr"], "nearest_dopant_A": 2.1}]}, "best-oriented polar": {"search": "PET-MAD relaxed 21 starts, of which 21 kept this phase, and r²SCAN+rVV10 refined 2.", "r²SCAN+rVV10": {"a_b_c_A": [5.297, 5.088, 5.134], "volume_per_cation_site_A3": 34.59, "by_element": {"La": {"coordination": 6.6, "bond_A": 2.396, "bader_charge_e": 2.14}, "Zr": {"coordination": 6.6, "bond_A": 2.144, "bader_charge_e": 2.68}, "O": {"coordination": 3.3, "bond_A": 2.149, "bader_charge_e": -1.35}}, "mean_stress_in_the_plane_GPa": 0.1}, "r²SCAN": {"a_b_c_A": [5.313, 5.1, 5.149]}, "PBEsol": {"a_b_c_A": [5.281, 5.078, 5.122]}, "LDA": {"a_b_c_A": [5.235, 5.042, 5.082]}, "gap_eV": {"r²SCAN+rVV10": 3.84, "r²SCAN": 3.88, "PBEsol": 3.39, "LDA": 3.37, "HSE06": 4.91}, "last_filled_and_first_empty_levels'_shifts_from_the_polar_phase_eV": {"HSE06": [0.0, 0.0]}}, "non-polar orthorhombic (Pbcn)": {"not_found": "It wasn't found without stress, so it wasn't tried as a film."}}, "r²SCAN+rVV10_structure_of_the_polar_phase": {"cell_A": [[10.594, 0.002, 0.01], [-0.006, 10.175, 0.01], [-0.006, 0.002, 10.268]], "fractional_positions": {"La": "0.0069 0.9998 0.0068; 0.2465 0.4937 0.2494", "Zr": "0.0150 0.0091 0.4989; 0.9798 0.2477 0.2549; 0.9809 0.2434 0.7517; 0.0119 0.5111 0.9997; 0.0152 0.5101 0.5027; 0.9875 0.7399 0.2518; 0.9831 0.7377 0.7454; 0.2374 0.0156 0.2567; 0.2335 0.0049 0.7446; 0.2606 0.2328 0.9819; 0.2635 0.2390 0.5069; 0.2336 0.5095 0.7505; 0.2668 0.7430 0.9974; 0.2651 0.7448 0.5007; 0.5146 0.0083 0.0021; 0.5166 0.0061 0.5034; 0.5029 0.2372 0.2602; 0.4860 0.2421 0.7523; 0.5132 0.5114 0.9941; 0.5128 0.5127 0.4959; 0.4863 0.7485 0.2482; 0.4841 0.7420 0.7484; 0.7404 0.0084 0.2496; 0.7340 0.0077 0.7513; 0.7613 0.2466 0.0007; 0.7659 0.2424 0.5035; 0.7328 0.5145 0.2506; 0.7315 0.5087 0.7460; 0.7649 0.7374 0.9945; 0.7653 0.7442 0.4995", "O": "0.1466 0.1620 0.1340; 0.1151 0.1502 0.3781; 0.1318 0.1424 0.6244; 0.1236 0.1524 0.8661; 0.0513 0.4130 0.1812; 0.1738 0.4045 0.4522; 0.0627 0.4135 0.6916; 0.1890 0.4151 0.9507; 0.1273 0.6603 0.1194; 0.1153 0.6457 0.3793; 0.1355 0.6429 0.6248; 0.1145 0.6388 0.8711; 0.0743 0.9146 0.2133; 0.1905 0.9193 0.4418; 0.0656 0.9074 0.6785; 0.1923 0.9023 0.9153; 0.3871 0.1414 0.1264; 0.3718 0.1126 0.3771; 0.3866 0.1088 0.6256; 0.3674 0.0994 0.8732; 0.4141 0.3556 0.4068; 0.3139 0.3375 0.6852; 0.4271 0.3437 0.9270; 0.3920 0.6225 0.1176; 0.3730 0.6216 0.3793; 0.3821 0.6043 0.6255; 0.3655 0.6079 0.8724; 0.3244 0.8597 0.1685; 0.4324 0.8497 0.4237; 0.3213 0.8411 0.6750; 0.4395 0.8411 0.9254; 0.6369 0.1433 0.1290; 0.6205 0.1409 0.3818; 0.6359 0.1436 0.6296; 0.6095 0.1435 0.8800; 0.5399 0.4108 0.1736; 0.6703 0.4025 0.4203; 0.5637 0.4065 0.6711; 0.6760 0.4083 0.9234; 0.6352 0.6425 0.1244; 0.6156 0.6460 0.3740; 0.6317 0.6426 0.6220; 0.6163 0.6448 0.8717; 0.5715 0.9134 0.1794; 0.6834 0.9078 0.4257; 0.5678 0.9078 0.6767; 0.6833 0.9120 0.9306; 0.8759 0.1234 0.1369; 0.8654 0.1073 0.3808; 0.8851 0.1074 0.6261; 0.8535 0.1186 0.8702; 0.8035 0.3495 0.1786; 0.9252 0.3460 0.4302; 0.8155 0.3437 0.6766; 0.9333 0.3395 0.9336; 0.8811 0.6105 0.1233; 0.8637 0.6081 0.3729; 0.8812 0.6063 0.6229; 0.8620 0.5941 0.8723; 0.8283 0.8516 0.1661; 0.9327 0.8400 0.4320; 0.8145 0.8418 0.6753; 0.9237 0.8214 0.9138"}}, "notes_on_the_results": {"doubts": ["The cell that is listed as the monoclinic phase is strongly distorted, and lies 25% of the way to the polar phase."]}, "run_times": ["one phase's search with PET-MAD, and its r²SCAN+rVV10 relaxations in our DFT code, 10 runs (95 atoms): 494 to 3,604 s each on 4 vCPUs (AMD EPYC).", "tighter r²SCAN+rVV10 relaxations of the phases in our DFT code, 6 runs (95 atoms): 47 to 85 s each on 8 vCPUs (AMD EPYC, AMD EPYC 9755, Intel Xeon 6975P-C).", "one phase's r²SCAN+rVV10 relaxations in our DFT code as a clamped film, with starts and steps from PET-MAD, 5 runs (95 atoms): 141 to 1,372 s each on 8 vCPUs (AMD EPYC 9755, Intel Xeon).", "r²SCAN+rVV10 single points in our DFT code, with a search for lower electronic states and Bader charges (95 atoms): 1,367 s on 8 vCPUs (AMD EPYC 9755).", "the phases, bands and saddle relaxed again in r²SCAN, in our DFT code, with steps from PET-MAD (95 atoms): 1,985 s on 8 vCPUs (AMD EPYC 9755).", "tighter r²SCAN relaxations of the phases in our DFT code (95 atoms): 310 s on 8 vCPUs (AMD EPYC 9755).", "r²SCAN single points in our DFT code, with a search for lower electronic states (95 atoms): 685 s on 8 vCPUs (AMD EPYC 9755).", "the phases, bands and saddle relaxed again in PBEsol, in our DFT code, with steps from PET-MAD (95 atoms): 3,221 s on 8 vCPUs (Intel Xeon Platinum 8488C).", "tighter PBEsol relaxations of the phases in our DFT code (95 atoms): 230 s on 8 vCPUs (AMD EPYC 9755).", "PBEsol single points in our DFT code, with a search for lower electronic states (95 atoms): 169 s on 8 vCPUs (AMD EPYC 9755).", "the phases, bands and saddle relaxed again in LDA, in our DFT code, with steps from PET-MAD (95 atoms): 1,301 s on 8 vCPUs (AMD EPYC 9755).", "tighter LDA relaxations of the phases in our DFT code (95 atoms): 146 s on 8 vCPUs (AMD EPYC 9755).", "LDA single points in our DFT code, with a search for lower electronic states (95 atoms): 169 s on 8 vCPUs (AMD EPYC 9755).", "HSE06 single points in our DFT code, with a search for lower electronic states, 2 runs (95 atoms): 12 to 63 s each on one H100."]}